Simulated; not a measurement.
{"formula": "BiCrO3", "space_group": "C2/c", "property": "phonon spectrum", "method": {"name": "harmonic phonons by finite displacements in r²SCAN+U", "program": "The DFT code for the forces and phonopy 4.13 for the interpolation, with our own scripts for the force constants and sums", "known_error": "In our tests of r²SCAN on magnetic insulators, mostly with a U, the highest optical frequency at Γ, without any longitudinal shift, was typically 1% from the measured one and at worst 35% (17 crystals), and the entropy, which lacks the spins' part, up to 22% too low (4)."}, "notes": ["The force constants are from frozen waves at 6 distinct wavevectors, on a superlattice that is at least 10 Å across.", "The LO–TO splitting is from Born charges and ε∞ found by perturbation theory with PBEsol+U, on the crystal as relaxed in PBEsol+U, with a U of 2.8 eV on Cr, so the longitudinal modes and the highest frequency are less sure than the rest.", "The sums over the modes are given whether or not the crystal survives to each temperature, and leave out anharmonicity, thermal expansion and the spins' part.", "An instability between the calculated wavevectors could be missed, as could a weak one to a uniform strain.", "The Debye temperature is that of a Debye spectrum with the same mean frequency, and can lie far from the usual one, which rests on the sound waves.", "The dispersion's lines are in the reciprocal axes of the conventional cell, and run from Γ up to the wave that doubles the primitive cell. A point with * is interpolated, which is least sure for the lowest branches, and can make a real mode imaginary. At ζ = 0 the longitudinal modes have their shift for that direction.", "Wavevectors q are in the reciprocal axes of the conventional cell.", "The vibrations are calculated without spin–orbit coupling, which can shift them with such heavy atoms.", "The remaining notes are on the crystal's structure and ground state.", "The measured crystal that matches it was made under high pressure, and may be only metastable at normal pressure.", "In our tests on oxides, the gap in r²SCAN with a U missed measured ones by 0.5 eV on average, and was about as often too wide as too narrow.", "With spin–orbit coupling a gap in r²SCAN+U is usually too narrow, so it needn't be nearer the real one than the gap without.", "r²SCAN+U can choose the wrong magnetic order, or give one to a crystal that really has none."], "caution": "The crystal's structure or ground state is in some doubt; see the notes after the results.", "values": {"has_imaginary_modes": false, "highest_frequency_cm-1": 693, "optical_frequencies_at_gamma_cm-1": [58, 66, 72, 74, 87, 98, 99, 101, 104, 107, 108, 127, 151, 189, 219, 241, 244, 247, 276, 276, 282, 283, 290, 296, 308, 322, 348, 350, 351, 356, 360, 364, 364, 369, 374, 378, 379, 394, 404, 404, 407, 432, 468, 482, 504, 510, 515, 527, 530, 535, 551, 553, 563, 566, 672, 675, 692], "frequencies_at_zone_boundary_cm-1": {"q = (1, 0, 0)": [32, 65, 69, 70, 76, 76, 83, 96, 99, 101, 103, 105, 118, 138, 169, 171, 188, 229, 237, 245, 258, 259, 281, 283, 288, 296, 300, 308, 315, 328, 332, 336, 337, 346, 358, 363, 378, 382, 409, 410, 412, 413, 426, 440, 491, 492, 504, 506, 514, 517, 526, 533, 538, 543, 567, 567, 615, 672, 673, 684], "q = (0, 0, 1/2)": [47, 47, 50, 50, 80, 80, 84, 84, 97, 97, 102, 102, 106, 106, 158, 158, 198, 198, 224, 224, 264, 264, 273, 273, 296, 296, 318, 318, 330, 330, 346, 346, 359, 359, 362, 362, 369, 369, 387, 387, 400, 400, 419, 419, 478, 478, 501, 501, 512, 512, 528, 528, 548, 548, 562, 562, 655, 655, 688, 688], "q = (1/2, 1/2, 0)": [57, 66, 70, 75, 76, 83, 83, 92, 93, 101, 112, 123, 155, 176, 183, 190, 203, 204, 222, 227, 237, 255, 260, 267, 273, 290, 303, 310, 325, 333, 341, 344, 348, 360, 368, 378, 378, 387, 391, 397, 405, 416, 421, 433, 480, 494, 500, 512, 517, 522, 524, 532, 540, 543, 557, 560, 651, 662, 663, 676], "q = (1/2, 1/2, 1/2)": [57, 63, 74, 75, 78, 82, 84, 92, 92, 98, 99, 130, 160, 167, 184, 186, 191, 215, 228, 235, 243, 253, 260, 272, 282, 284, 300, 316, 316, 325, 345, 349, 351, 358, 368, 372, 383, 391, 394, 397, 408, 413, 414, 423, 481, 498, 501, 512, 514, 522, 523, 531, 534, 546, 558, 566, 642, 664, 671, 675], "q = (1, 0, 1/2)": [63, 63, 70, 70, 72, 72, 95, 95, 102, 102, 105, 105, 120, 120, 177, 177, 185, 185, 250, 250, 273, 273, 280, 280, 286, 286, 307, 307, 313, 313, 336, 336, 342, 342, 358, 358, 391, 391, 402, 402, 416, 416, 433, 433, 491, 491, 505, 505, 517, 517, 529, 529, 538, 538, 567, 567, 639, 639, 683, 683]}, "dispersion_cm-1": {"(ζ, 0, 0)": {"ζ = 0": [0, 0, 0, 58, 66, 74, 84, 87, 98, 101, 104, 107, 108, 123, 127, 180, 189, 219, 242, 244, 247, 276, 276, 282, 283, 291, 296, 308, 322, 348, 351, 356, 360, 361, 364, 367, 369, 374, 378, 387, 404, 404, 407, 432, 450, 475, 482, 510, 515, 523, 527, 530, 548, 551, 553, 563, 626, 672, 675, 692], "ζ = 1/2*": [43, 49, 56, 63, 75, 78, 85, 96, 97, 99, 103, 107, 114, 127, 156, 180, 189, 192, 236, 243, 261, 262, 271, 275, 292, 292, 307, 312, 327, 339, 341, 344, 347, 349, 358, 367, 377, 380, 395, 396, 408, 414, 415, 435, 481, 485, 488, 500, 514, 518, 531, 531, 538, 546, 562, 568, 639, 643, 682, 692], "ζ = 1": [32, 65, 69, 70, 76, 76, 83, 96, 99, 101, 103, 105, 118, 138, 169, 171, 188, 229, 237, 245, 258, 259, 281, 283, 288, 296, 300, 308, 315, 328, 332, 336, 337, 346, 358, 363, 378, 382, 409, 410, 412, 413, 426, 440, 491, 492, 504, 506, 514, 517, 526, 533, 538, 543, 567, 567, 615, 672, 673, 684]}, "(0, ζ, 0)": {"ζ = 0": [0, 0, 0, 58, 66, 72, 79, 88, 98, 99, 101, 104, 107, 127, 151, 156, 189, 225, 241, 244, 247, 276, 276, 282, 283, 290, 296, 309, 327, 348, 350, 351, 356, 361, 364, 367, 369, 374, 379, 394, 401, 404, 407, 419, 432, 468, 504, 510, 513, 527, 530, 535, 539, 551, 563, 566, 623, 672, 676, 692], "ζ = 1/2*": [61, 64, 66, 75, 78, 83, 85, 89, 97, 108, 111, 113, 158, 172, 177, 206, 210, 212, 218, 234, 238, 246, 263, 264, 270, 296, 302, 317, 323, 329, 335, 341, 345, 361, 366, 372, 385, 388, 394, 401, 402, 415, 420, 432, 484, 490, 500, 516, 517, 518, 527, 531, 534, 546, 552, 567, 649, 661, 667, 675], "ζ = 1": [32, 65, 69, 70, 76, 76, 83, 96, 99, 101, 103, 105, 118, 138, 169, 171, 188, 229, 237, 245, 258, 259, 281, 283, 288, 296, 300, 308, 315, 328, 332, 336, 337, 346, 358, 363, 378, 382, 409, 410, 412, 413, 426, 440, 491, 492, 504, 506, 514, 517, 526, 533, 538, 543, 567, 567, 615, 672, 673, 684]}, "(0, 0, ζ)": {"ζ = 0": [0, 0, 0, 58, 66, 74, 80, 87, 98, 101, 104, 106, 107, 108, 127, 189, 190, 219, 241, 244, 247, 276, 277, 282, 283, 292, 296, 308, 322, 348, 351, 354, 356, 360, 364, 364, 369, 374, 378, 389, 404, 404, 407, 432, 458, 481, 482, 507, 510, 515, 527, 530, 551, 553, 559, 563, 627, 672, 675, 692], "ζ = 1/4*": [27, 28, 49, 56, 60, 80, 82, 85, 99, 100, 103, 103, 107, 108, 135, 180, 192, 212, 230, 233, 256, 272, 273, 276, 288, 297, 305, 320, 323, 338, 347, 353, 356, 361, 363, 365, 368, 371, 383, 389, 398, 404, 411, 426, 468, 481, 489, 508, 508, 515, 527, 529, 549, 551, 560, 563, 637, 667, 681, 692], "ζ = 1/2": [47, 47, 50, 50, 80, 80, 84, 84, 97, 97, 102, 102, 106, 106, 158, 158, 198, 198, 224, 224, 264, 264, 273, 273, 296, 296, 318, 318, 330, 330, 346, 346, 359, 359, 362, 362, 369, 369, 387, 387, 400, 400, 419, 419, 478, 478, 501, 501, 512, 512, 528, 528, 548, 548, 562, 562, 655, 655, 688, 688]}}, "density_of_states": {"bin_width_cm-1": 40, "percent_of_modes": [0, 9, 11, 3, 5, 5, 8, 7, 10, 9, 7, 1, 8, 9, 2, 1, 4, 1]}, "mean_frequency_cm-1": 328, "mean_frequency_by_element_cm-1": {"Bi": 101, "Cr": 312, "O": 408}, "debye_temperature_of_the_mean_frequency_K": 629, "widest_gap_cm-1": 28, "branch_groups": [{"branches": 56, "range_cm-1": [0, 572], "kinetic_energy_percent": {"O": 58, "Bi": 21, "Cr": 21}}, {"branches": 4, "range_cm-1": [600, 693], "kinetic_energy_percent": {"O": 94}}], "zero_point_energy_meV_per_atom": 61.0, "vibrational_free_energy_meV_per_atom": {"50 K": 61, "100 K": 59, "200 K": 48, "298 K": 29, "600 K": -64, "1000 K": -244}, "vibrational_entropy_J_per_K_mol_atoms": {"50 K": 2.0, "100 K": 6.1, "200 K": 14.4, "298 K": 21.6, "600 K": 36.9, "1000 K": 49.1}, "isochoric_heat_capacity_J_per_K_mol_atoms": {"50 K": 3.8, "100 K": 8.4, "200 K": 15.9, "298 K": 19.7, "600 K": 23.4, "1000 K": 24.4}, "isochoric_specific_heat_at_298_K_J_per_g_K": 0.319, "mean_on_site_force_constant_N_per_m": {"Bi": 183, "Cr": 337, "O": 179}, "rms_displacement_along_one_axis_at_298_K_Å": {"Bi": 0.075, "Cr": 0.057, "O": 0.085}, "rms_displacement_along_one_axis_at_0_K_Å": {"Bi": 0.031, "Cr": 0.035, "O": 0.057}, "rms_displacement_by_axis_at_298_K_Å": {"Bi": {"a": 0.075, "b": 0.075, "c": 0.076}, "Cr": {"a": 0.058, "b": 0.058, "c": 0.057}, "O": {"a": 0.084, "b": 0.084, "c": 0.086}}}, "structure": {"cell": {"a": 9.49, "b": 5.506, "c": 9.626, "beta": 108.71}, "sites": [["Bi", "8f", 0.1333, 0.2098, 0.6308], ["Cr", "4c", 0.25, 0.25, 0], ["Cr", "4e", 0, 0.2391, 0.25], ["O", "8f", 0.0861, 0.1968, 0.0863], ["O", "8f", 0.1449, 0.0238, 0.8419], ["O", "8f", 0.1543, 0.4718, 0.3668]], "relaxed_in": "r²SCAN+U (U = 1 eV on Cr)", "starting_structure": "a measured one from the Crystallography Open Database"}, "ground_state": {"method": "r²SCAN+U", "program": "dft", "energy_above_hull_meV_per_atom": 20, "magnetic_order": "antiferromagnetic"}, "notes_on_the_results": {"notes": ["The optical frequencies at Γ are without the shift of the longitudinal modes, which takes none above the highest.", "The zone's boundary is listed only where a wave doubles the cell. The softest mode there has 56% of its kinetic energy on O and 44% on Bi. O moves furthest.", "The forces are those of its calculated antiferromagnetic order at 0 K.", "The remaining notes are on the crystal's structure and ground state.", "The ground state's band edges weren't searched for again with spin–orbit coupling, so its gap with that may be too wide."]}, "run_times": {"this_property": ["r²SCAN+U single point, 145 runs (spin-polarised): from 44 s (40 atoms, 60 k-points) to 5.2 min (80 atoms, 30 k-points) on 16 vCPUs, summing to 6.6 h.", "PBEsol+U single point, 2 runs (40 atoms, spin-polarised): 20 s (24 k-points) and 28 s (80 k-points) on 16 vCPUs (AMD EPYC).", "PBEsol+U relaxation (40 atoms, 24 k-points, spin-polarised, 6 steps): 22 s on 16 vCPUs (AMD EPYC).", "PBEsol+U single point with band energies, 2 runs (40 atoms, 80 k-points, spin-polarised): 45 s (bands at 24 k-points) and 71 s (bands at 73 k-points) on 16 vCPUs (AMD EPYC).", "PBEsol+U DFPT permittivity and Born charges with their ground state (40 atoms, 32 k-points, 256-point k-mesh for the field's response in a reduced basis, spin-polarised): 16 min on 32 vCPUs (AMD EPYC).", "phonopy, phonon spectrum and thermal properties from given force constants (20 atoms): 16 s on 4 vCPUs (Intel Xeon).", "phonopy, phonon density of states from given force constants (20 atoms): 6 s on 4 vCPUs (Intel Xeon).", "phonopy, phonon dispersion from given force constants (20 atoms): 2 s on 4 vCPUs (Intel Xeon).", "Together these used 115 vCPU-hours."]}}